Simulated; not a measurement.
{"formula": "Pd2CuZn3", "space_group": "P-3m1", "property": "plasma frequency and Fermi velocity", "method": {"name": "r²SCAN", "program": "The DFT code and BoltzTraP2 26.3.1", "known_error": "In our tests on 28 metals, its plasma frequencies missed the measured ones by 13% in the median and were mostly too high, most of all in the magnets Fe and FeSn, at 1.7 and 2.6 times the measured."}, "notes": ["BoltzTraP2 interpolated the bands from 1103 irreducible k-points. The sums over the Fermi surface are at 300 K, without spin–orbit coupling. The plasma frequency is Drude's, unscreened. All electrons are taken to have one mean free path λ, which isn't calculated. Correlations that make electrons heavier are left out."], "caution": "The crystal's structure or ground state is in some doubt; see the notes after the results.", "structure": {"cell": {"a": 4.243, "c": 10.405}, "sites": [["Pd", "1a", 0, 0, 0], ["Pd", "1b", 0, 0, 0.5], ["Pd", "2d", "1/3", "2/3", 0.17], ["Cu", "2d", "1/3", "2/3", 0.6669], ["Zn", "2c", 0, 0, 0.2533], ["Zn", "2d", "1/3", "2/3", 0.4184], ["Zn", "2d", "1/3", "2/3", 0.9141]], "relaxed_in": "r²SCAN", "starting_structure": "a calculated one from the Alexandria database"}, "values": {"plasma_frequency_eV": 7.14, "rms_fermi_velocity_1e5_m_per_s": 9.38, "resistivity_times_mean_free_path_1e-16_ohm_m2": 9.65, "lowest_plasma_frequency_eV": 6.55, "highest_plasma_frequency_eV": 7.41, "resistivity_times_mean_free_path_along_best_axis_1e-16_ohm_m2": 9.07, "resistivity_times_mean_free_path_along_worst_axis_1e-16_ohm_m2": 11.1}, "ground_state": {"method": "r²SCAN", "program": "dft", "energy_above_hull_meV_per_atom": 23, "magnetic_order": "none"}, "notes_on_the_results": {"notes": ["The plasma frequency is 7.41 eV in the ab plane and 6.55 along c, with a root mean square of 7.14. On their own k-mesh, these sums have 0.30 states per eV and atom at the Fermi level.", "The resistivity times λ is 9.07 × 10⁻¹⁶ Ω m² in the ab plane and 11.1 along c, with a harmonic mean of 9.65.", "The remaining notes are on the crystal's structure and ground state.", "Another structure of this formula, one from Alexandria in space group P4/mmm, lies 8 meV per atom below the crystal."]}, "run_times": {"this_property": ["r²SCAN single point with band energies (12 atoms, 243 k-points, bands at 68 k-points): 15 s on 4 vCPUs (AMD EPYC).", "r²SCAN single point with band energies, 7 runs (12 atoms, 243 k-points): from 11 s (bands at 168 k-points) to 24 s (bands at 320 k-points) on 16 vCPUs, summing to 1.9 min.", "BoltzTraP2, band interpolation and Boltzmann transport, 4 runs (12 atoms): from 17 s (7 bands, 68 irreducible k-points) to 20 s (8 bands, 1,103 irreducible k-points) on 4 vCPUs (AMD EPYC), summing to 72 s.", "Together these used 36 vCPU-minutes."]}}